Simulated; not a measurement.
{"formula": "BaSe", "space_group": "Fm-3m", "property": "refractive index and optical absorption", "method": {"name": "r²SCAN+rVV10 by independent particles, moved to HSE06's gap, without excitons, local fields, phonons or spin–orbit coupling", "program": "dft", "known_error": "In our tests on 54 crystals with direct gaps over 1.2 eV, it missed the refractive index measured below the gap by 3% on average, while Abbe numbers were about a quarter too high, and absorption near the edge was often only half the measured."}, "notes": ["The onsets share the error of HSE06's gap. In our tests on 150 semiconductors to which it gave 1 to 4 eV, HSE06 missed the measured gap by 0.3 eV on average, and was up to about 1 eV too narrow in ionic ones.", "The remaining notes are on the crystal's structure and ground state.", "The gap in r²SCAN+rVV10 is typically 20 to 30% too narrow, by our tests."], "caution": "Some of these results are doubtful; see the notes after them.", "values": {"refractive_index_at_long_wavelengths": 2.19, "electronic_permittivity": 4.78, "refractive_index_at_589_nm": 2.31, "abbe_number": 11, "onset_of_direct_absorption_at_1_per_μm_eV": 3.04, "onset_above_band_gap_eV": 0.23, "onset_of_direct_absorption_at_10_per_μm_eV": 3.29, "direct_absorption_at_589_nm_per_μm": 0, "efficiency_of_an_ideal_solar_cell_0.5_μm_thick_by_direct_absorption_percent": 3.7}, "measured": ["Measured: electronic permittivity 4.97 (rock-salt).", "Measured: refractive index 2.268 (B1, at 589 nm).", "Measured: refractive index 2.268 (cubic, at 589 nm, 298 K)."], "structure": {"cell": {"a": 6.608}, "sites": [["Ba", "4a", 0, 0, 0], ["Se", "4b", 0.5, 0.5, 0.5]], "relaxed_in": "r²SCAN+rVV10", "starting_structure": "a measured one from the Crystallography Open Database"}, "ground_state": {"method": "r²SCAN+rVV10", "program": "dft", "energy_above_hull_meV_per_atom": 0, "magnetic_order": "none"}, "notes_on_the_results": {"notes": ["Every transition is moved up by 0.53 eV, which makes the least direct gap 3.04 eV, as in HSE06. The band gap in HSE06 is 2.81 eV, and without phonons nothing is absorbed between the two.", "The transition across r²SCAN+rVV10's least direct gap, at X, is allowed: its Kane energy 2|p|²/m is 2.6 eV, as a mean over polarisations. That is summed over the 2 transitions within about 0.03 eV of the lowest.", "Up to 10 eV, the mean ε₂, smoothed, has peaks of 7.5 at 6.6 eV and 7.6 at 7.4 eV.", "Sunlight (AM1.5G) offers 3.1 mA/cm² above the band gap of 2.81 eV, of which a film 500 nm thick on a mirror, with no reflection at its front, absorbs 1.6. With only the radiative loss of a perfect absorber with that gap, a film's efficiency would be 3.7%.", "Spin–orbit coupling, which is left out, narrows the least direct gap by 0.18 eV, and may move the onsets by as much."]}, "run_times": {"this_property": ["HSE06 single point with band energies (2 atoms, 5×5×5 k-mesh, bands at 2 k-points): 5 s on 16 vCPUs (Intel Xeon).", "r²SCAN+rVV10 single point with independent-particle optics, 2 runs (2 atoms, 6×6×6 k-mesh): 4 s (1 k-point for the optics, 11 empty bands) and 11 s (19 empty bands) on 4 vCPUs (Intel Xeon).", "Together these used 2.3 vCPU-minutes."]}}